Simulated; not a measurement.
{"title": "Co-reactant's ligand exchange, on α-cristobalite SiO₂(101) with 4.9 single silanols per nm²: first MoCl₅ binds at O–H and loses Cl as HCl; and in this step NH₃ replaces the grafted group's Cl with NH₂, releasing HCl", "sort": "co-reactant's ligand exchange", "process": "Steps of this sort occur in a co-reactant's half-cycle of atomic layer deposition. These molecules and this surface are one of many combinations that were calculated for comparison, and need not be a working process.", "equation": "O–MoCl₄* + NH₃ → O–MoCl₃(NH₂)* + HCl", "notation": "A star marks what is bound to the surface. The atoms before a grafted atom count the surface's hydrogens that its ligands have taken, and it may be bonded to more.", "surface": "α-cristobalite SiO₂(101) with 4.9 single silanols per nm², carrying the product of O–H* + MoCl₅ → O–MoCl₄* + HCl. Its Mo atom is bonded to one O of the face's own", "molecules": ["MoCl₅, molybdenum pentachloride", "NH₃, ammonia", "HCl, hydrogen chloride"], "series": [{"series": "on several surfaces: first MoCl₅ binds at X–H and loses Cl as HCl; and in this step NH₃ replaces the grafted group's Cl with NH₂, releasing HCl", "what_changes": "the surface", "here": "α-cristobalite SiO₂(101) with 4.9 single silanols per nm²"}, {"series": "on α-cristobalite SiO₂(101) with 4.9 single silanols per nm²: first MCl₅ binds at O–H and loses Cl as HCl; and in this step NH₃ replaces the grafted group's Cl with NH₂, releasing HCl", "what_changes": "the central atom M", "here": "Mo"}, {"series": "on α-cristobalite SiO₂(101) with 4.9 single silanols per nm²: first a precursor of Mo binds at O–H and loses Cl as HCl; and in this step NH₃ replaces the grafted group's Cl with NH₂, releasing HCl", "what_changes": "the rest of the precursor", "here": "MoCl₅"}, {"series": "on α-cristobalite SiO₂(101) with 4.9 single silanols per nm²: first MoCl₅ binds at O–H and loses Cl as HCl; and in this step HY replaces the grafted group's Cl with Y, releasing HCl", "what_changes": "the molecule HY", "here": "NH₃"}], "method": {"slab": "The slab was cut from the bulk crystal, with two sheets of tetrahedra. Its lowest layers are held at the bulk's places, and their cut bonds are capped with H. Its top was annealed with the learned potential PET-MAD-S 1.6, and r²SCAN+rVV10 then chose among several forms. The cell has r²SCAN+rVV10's own lattice constants. For this record DFT relaxed all but the 40 held atoms of the slab's 116 (MoSi₃₂H₁₅O₆₄Cl₄), in a periodic cell of 12.86 by 12.86 Å at 99° (1.63 nm²) that is 25 Å high.", "dft": "Plane-wave PAW DFT in our DFT code, with a cutoff of 540 eV (around which the plane waves fade out), the Γ point alone, Gaussian smearing of 0.01 eV and a dipole correction. Each gas is one molecule in a box, at the same cutoff. Structures were converged on r²SCAN+rVV10's own forces, to 0.03 eV/Å unless a doubt says otherwise, by our optimiser, in which a learned potential only chooses the next point. Each energy is then a single point with a search for lower electronic states, magnetic ones included. The values in HSE06-D3(BJ), rev-vdW-DF2 and RPBE are such single points on r²SCAN+rVV10's structures, and not those methods' own minima or saddles. RPBE has no dispersion term, so can put a state that dispersion binds, as it does a large adsorbed molecule, far too high.", "search": "Paths were searched with the potential PET-MAD (PET-MAD-S 1.6, learned from r²SCAN without spin), with D3(BJ) added. From 12 choices of reacting atoms it relaxed 221 poses with the bonds half made, tried to climb from 32 of them to saddles, and drove the bonds from 20 other starts, and found 38 paths, repeats included. The choices were of these sorts: at the grafted Mo, with the molecule's hydrogen going straight to the Cl; at the grafted Mo, with the molecule's proton passed on by an OH bonded to one Si. A second learned potential made 159 further searches for saddles and relaxed 200 poses of the adsorbed gas. The path that is given began as the second potential's proposal. 8 of the lowest paths were then tried in DFT. The record gives one that runs downhill from the gas if there is one, and otherwise the lowest, preferring those without side reactions. Each saddle has a negative curvature in DFT, and was followed down on both sides. A lower path, or another reaction altogether, may exist. Any barrier between the gas and the path's start wasn't searched for in DFT.", "clusters": "A value “on a cluster” is the slab's in HSE06-D3(BJ), plus the named method's less HSE06-D3(BJ)'s on H4Cl4MoNO, which is cut from each structure around the reacting atoms, with H on its 1 cut bonds. A gas is its own cluster. Those runs are our DFT code's, all-electron and scalar-relativistic, with the functionals in x2c-TZVPPall with added diffuse functions, and with no counterpoise correction. CCSD(T) is on restricted Hartree–Fock orbitals, with a frozen core and frozen natural orbitals, in x2c-TZVPPall, and MP2 adds the step to x2c-QZVPPall with diffuse functions, without extrapolating. Whatever the cluster leaves out, such as most of a molecule's binding by dispersion, stays the hybrid's. As a test of the cut, the change from r²SCAN+rVV10 to HSE06-D3(BJ) in the barrier differs by 0.05 eV between cluster and slab, or 3% of that value.", "zero_point_terms": "They are harmonic, from the vibrations of 10 atoms at and around the reacting bonds, with all the others held. Each is for r²SCAN+rVV10's own states, and needn't suit a method whose value is between others. "}, "known_errors": ["This sort of step missed our check against measurements. Against 4 measured apparent activation energies, of silanes with silica's OH and of water with Al–CH₃, with zero-point terms added, r²SCAN+rVV10 was off by 0.27 eV on average (31% of their mean size), and too low in 2. On the same structures the error was 0.26 eV (30%) in HSE06-D3(BJ), 0.28 eV (33%) in rev-vdW-DF2, 0.48 eV (56%) in RPBE. Of 5 differences over 0.3 eV between those cases, r²SCAN+rVV10 had the right sign in 3, and was off by 0.45 eV (55%) on average. One reference was measured in supercritical CO₂, and one is our slope through two measured rates. No barrier of a metal precursor, or on a nitride, was checked. As a rough test of energies, one molecule's ligand exchanges in r²SCAN+rVV10 released this share of a whole cycle's measured heat, which includes the film's condensation: 72% for Al₂O₃.", "In 97 random steps of this kind, searched with one potential, a second search with twice the tries found a path more than 0.1 eV lower, or one with no barrier, in 16, where barriers averaged 0.9 eV. Three slower ones hadn't ended, and neither search can find a mechanism that wasn't among its routes.", "On our structures, mostly of non-metals, VASP's single points repeated 133 of r²SCAN+rVV10's barriers to 0.008 eV on average (1% of their mean size), and 159 reaction energies to 0.012 eV (1%). A finer k-mesh moved such values by under 0.01 eV on average (under 1%), and by 0.17 eV at most.", "Energies are electronic ones, extrapolated to no smearing, with no zero-point, thermal or entropy terms and no spin–orbit coupling. They hold for this slab and coverage, and the slab's size wasn't varied for this case."], "reacting_bonds": {"site_and_mechanism": "at the grafted Mo, with the molecule's hydrogen going straight to the Cl", "bonds_to_form": ["H118–Cl115", "Mo112–N117"], "bonds_to_break": ["N117–H118"], "bonds_free_to_break_or_stay": ["Mo112–Cl115"]}, "outcome": "One saddle was found on the path. The path's largest rise is from the adsorbed complex to the products apart.", "values": [{"quantity": "barrier", "definition": "The energy of the saddle less that of the adsorbed complex. The path itself starts 0.26 eV above the latter, and no barrier between those two was calculated.", "eV": {"r²SCAN+rVV10": 1.55, "CCSD(T) on a cluster": 1.37, "HSE06-D3(BJ)": 1.38, "rev-vdW-DF2": 1.45, "RPBE": 1.06, "ωB97M-V on a cluster": 1.37}, "agreement": "The slab's 3 methods with dispersion span 0.17 eV, or 11% of r²SCAN+rVV10's value.", "zero_point_term_to_add_eV": {"r²SCAN+rVV10": -0.17}}, {"quantity": "saddle's energy from the gas", "definition": "The energy of the saddle less that of the reactants apart. It's negative where the saddle lies below the gas's level.", "eV": {"r²SCAN+rVV10": 0.03, "CCSD(T) on a cluster": -0.1, "HSE06-D3(BJ)": -0.03, "rev-vdW-DF2": 0.07, "RPBE": 0.32, "ωB97M-V on a cluster": -0.06}, "agreement": "The slab's 3 methods with dispersion lie on both sides of zero, and span 0.10 eV. CCSD(T) on a cluster has the opposite sign to r²SCAN+rVV10. ωB97M-V on a cluster has the opposite sign to r²SCAN+rVV10.", "zero_point_term_to_add_eV": {"r²SCAN+rVV10": -0.02}}, {"quantity": "reverse barrier", "definition": "The energy of the saddle less that of the path's end.", "eV": {"r²SCAN+rVV10": 0.21, "CCSD(T) on a cluster": 0.2, "HSE06-D3(BJ)": 0.18, "rev-vdW-DF2": 0.18, "RPBE": 0.04, "ωB97M-V on a cluster": 0.2}, "agreement": "The slab's 3 methods with dispersion span 0.03 eV, or 14% of r²SCAN+rVV10's value.", "zero_point_term_to_add_eV": {"r²SCAN+rVV10": -0.01}}, {"quantity": "largest rise", "definition": "Each method's own largest rise from one state to a later one, between the reactants and the products, among the states that it calculated. In r²SCAN+rVV10 it's from the adsorbed complex to the products apart.", "eV": {"r²SCAN+rVV10": 1.87, "CCSD(T) on a cluster": 1.69, "HSE06-D3(BJ)": 1.74, "rev-vdW-DF2": 1.76, "RPBE": 1.14, "ωB97M-V on a cluster": 1.68}, "agreement": "The slab's 3 methods with dispersion span 0.13 eV, or 7% of r²SCAN+rVV10's value.", "zero_point_term_to_add_eV": {"r²SCAN+rVV10": -0.22}}, {"quantity": "adsorption energy", "definition": "The energy of the adsorbed complex less that of the reactants apart. It's negative where the gas binds, before it reacts. Only places near the reacting sites were searched.", "eV": {"r²SCAN+rVV10": -1.52, "CCSD(T) on a cluster": -1.46, "HSE06-D3(BJ)": -1.42, "rev-vdW-DF2": -1.38, "RPBE": -0.74, "ωB97M-V on a cluster": -1.43}, "agreement": "The slab's 3 methods with dispersion agree on the sign, and span 0.14 eV, or 9% of r²SCAN+rVV10's value. RPBE, without dispersion, has the same sign as r²SCAN+rVV10.", "zero_point_term_to_add_eV": {"r²SCAN+rVV10": 0.15}}, {"quantity": "reaction energy", "definition": "The energy of the products apart less that of the reactants apart. It's negative where the step releases energy. The surface after was relaxed from this path's end, and may not be in its lowest form.", "eV": {"r²SCAN+rVV10": 0.35, "CCSD(T) on a cluster": 0.22, "HSE06-D3(BJ)": 0.32, "rev-vdW-DF2": 0.38, "RPBE": 0.4, "ωB97M-V on a cluster": 0.24}, "agreement": "The slab's 3 methods with dispersion agree on the sign, and span 0.06 eV, or 17% of r²SCAN+rVV10's value. RPBE, without dispersion, has the same sign as r²SCAN+rVV10.", "zero_point_term_to_add_eV": {"r²SCAN+rVV10": -0.07}}, {"quantity": "reaction energy to the lowest product found", "definition": "The same equation's energy, to the lowest product of a separate search over sites and conformers, which a learned potential proposed and DFT relaxed. No path to that product was calculated. This case's series take this value. Its route or site, before it relaxed: at the grafted Mo, with the molecule's hydrogen going straight to the Cl. In it Mo112 is bonded to O98, N117, Cl114, Cl116 and Cl113; N117 is bonded to H120, H119 and Mo112.", "eV": {"r²SCAN+rVV10": 0.07, "HSE06-D3(BJ)": 0.03, "rev-vdW-DF2": 0.07, "RPBE": 0.08}, "agreement": "The slab's 3 methods with dispersion agree on the sign, and span 0.04 eV. RPBE, without dispersion, has the same sign as r²SCAN+rVV10."}, {"quantity": "reaction energy before anything leaves", "definition": "The energy of the path's end less that of the reactants apart.", "eV": {"r²SCAN+rVV10": -0.18, "CCSD(T) on a cluster": -0.29, "HSE06-D3(BJ)": -0.21, "rev-vdW-DF2": -0.11, "RPBE": 0.28, "ωB97M-V on a cluster": -0.27}, "agreement": "The slab's 3 methods with dispersion agree on the sign, and span 0.10 eV, or 56% of r²SCAN+rVV10's value. RPBE, without dispersion, has the opposite sign to r²SCAN+rVV10.", "zero_point_term_to_add_eV": {"r²SCAN+rVV10": -0.02}}, {"quantity": "desorption energy of what leaves", "definition": "The energy of the products apart less that of the path's end. It includes the surface's relaxation afterwards, and no barrier to it was searched for.", "eV": {"r²SCAN+rVV10": 0.53, "CCSD(T) on a cluster": 0.51, "HSE06-D3(BJ)": 0.53, "rev-vdW-DF2": 0.49, "RPBE": 0.12, "ωB97M-V on a cluster": 0.51}, "agreement": "The slab's 3 methods with dispersion agree on the sign, and span 0.04 eV, or 8% of r²SCAN+rVV10's value. RPBE, without dispersion, has the same sign as r²SCAN+rVV10.", "zero_point_term_to_add_eV": {"r²SCAN+rVV10": -0.06}}], "rate_constants": {"about": "log₁₀ of rates in s⁻¹ over one saddle at one site, by harmonic transition-state theory. Each takes its method's energies, and r²SCAN+rVV10's quantum vibrations of the atoms that the zero-point terms cover, with those under 50 cm⁻¹ raised to that. The spread is that of the methods with dispersion. It isn't the whole error, since tunnelling, other paths, anharmonic motion and the other atoms' entropy are left out. None is given where a barrier is too low for the theory, or from a molecule that the method binds by under 3kT. They haven't been checked against measurements, and aren't rates of growth or etching.", "tables": [{"of": "From the gas over the saddle. It's for a free site and an ideal gas at 1 Torr, and holds while adsorbed molecules mostly desorb again. None is given where they would mostly fill the site. The products lie above this saddle, so the whole step can be far slower. ", "rates": [{"log10_per_second": {"r²SCAN+rVV10": null, "CCSD(T) on a cluster": null, "HSE06-D3(BJ)": null, "ωB97M-V on a cluster": null}}, {"log10_per_second": {"rev-vdW-DF2": 2.4, "RPBE": 0.6}, "spread_in_decades": 1.3}]}, {"of": "From the adsorbed complex over the saddle. The molecule can desorb instead, so this doesn't rank gases by how readily they react. The products lie above this saddle, so the whole step can be far slower. ", "rates": [{"spread_in_decades": 2.5}, {"celsius": 200, "log10_per_second": {"r²SCAN+rVV10": -1.1, "CCSD(T) on a cluster": 0.8, "HSE06-D3(BJ)": 0.6, "rev-vdW-DF2": 0.0, "RPBE": 4.1, "ωB97M-V on a cluster": 0.8}, "spread_in_decades": 1.9}, {"log10_per_second": {"CCSD(T) on a cluster": 3.1, "HSE06-D3(BJ)": 3.0, "rev-vdW-DF2": 2.4, "RPBE": 5.8, "ωB97M-V on a cluster": 3.1}, "spread_in_decades": 1.6}, {"log10_per_second": {"CCSD(T) on a cluster": 4.7, "HSE06-D3(BJ)": 4.6, "rev-vdW-DF2": 4.2, "RPBE": 7.1, "ωB97M-V on a cluster": 4.7}, "spread_in_decades": 1.3}]}, {"of": "Backwards from the path's end over the saddle. The molecule can desorb instead, so this doesn't rank gases by how readily they react. ", "rates": [{"log10_per_second": {"RPBE": null}, "spread_in_decades": 0.3}, {"celsius": 200, "log10_per_second": {"r²SCAN+rVV10": 10.6, "CCSD(T) on a cluster": 10.7, "HSE06-D3(BJ)": 10.9, "rev-vdW-DF2": 10.9, "RPBE": null, "ωB97M-V on a cluster": 10.6}, "spread_in_decades": 0.3}, {"log10_per_second": {"r²SCAN+rVV10": 11.0, "CCSD(T) on a cluster": 11.1, "HSE06-D3(BJ)": 11.2, "rev-vdW-DF2": 11.2, "RPBE": null, "ωB97M-V on a cluster": 11.0}, "spread_in_decades": 0.2}, {"log10_per_second": {"r²SCAN+rVV10": 11.3, "CCSD(T) on a cluster": 11.3, "HSE06-D3(BJ)": 11.5, "rev-vdW-DF2": 11.5, "RPBE": null, "ωB97M-V on a cluster": 11.3}, "spread_in_decades": 0.2}]}]}, "states": {"about": "All of these are r²SCAN+rVV10's, unless a key names another method. An atom's number is its place in the cell, and a bonded neighbour is any atom within about 1.3 times the sum of the covalent radii, which at a saddle can be a mere contact. Energies count from the surface before the step, with any arriving gas far away. An imaginary wavenumber is from DFT's curvature along a direction that the optimiser's model gave, so its size is a lower limit. Stiff vibrations are the harmonic ones above 1300 cm⁻¹, of the atoms around the reacting bonds alone. Atoms' moments are Hirshfeld's. A slab's gap and edges are those of the whole thin slab at its k-points, surface states and underside included, so they aren't the material's own. Where a molecule has no bound empty level, its LUMO is a state of its box. The dipole is the whole cell's, and is positive where its positive end is on top.", "in_order": [{"state": "the surface before the step", "is": "a minimum", "lengths_Å": {"Mo112–Cl115": 2.25}, "bonded_neighbours_Å": {"Mo112": "O98 1.79, Cl115 2.25, Cl116 2.25, Cl114 2.29, Cl113 2.39", "Cl115": "Mo112 2.25"}, "bader_charges_e": {"Mo112": 2.23, "Cl115": -0.42}, "moments_muB": {"cell": 1.0, "Mo112": 0.78}, "gap_eV": {"r²SCAN+rVV10": 0.9, "HSE06-D3(BJ)": 2.12}, "band_edges_from_the_vacuum_eV": {"r²SCAN+rVV10": {"highest_filled": -6.77, "lowest_empty": -5.87}, "HSE06-D3(BJ)": {"highest_filled": -7.68, "lowest_empty": -5.55}}, "dipole_e_Å": -0.21}, {"state": "the arriving gas", "is": "a molecule of NH₃", "lengths_Å": {"N117–H118": 1.01}, "stiff_vibrations_per_cm": [1670, 1671, 3475, 3592, 3594], "bonded_neighbours_Å": {"N117": "H120 1.01, H118 1.01, H119 1.01", "H118": "N117 1.01"}, "bader_charges_e": {"N117": -1.05, "H118": 0.35}, "homo_lumo_gap_eV": {"r²SCAN+rVV10": 6.23, "HSE06-D3(BJ)": 6.76}}, {"state": "the adsorbed complex", "is": "a minimum off the path, the lowest that was found with the gas whole, which may lie at another site", "energy_eV": -1.52, "lengths_Å": {"N117–H118": 1.01, "N117–Mo112": 2.25, "H119–Mo112": 2.78}, "stiff_vibrations_per_cm": [1642, 1659, 3369, 3507, 3562], "bonded_neighbours_Å": {"Mo112": "O98 1.84, N117 2.25, Cl116 2.29, Cl115 2.29, Cl114 2.32, Cl113 2.41", "N117": "H118 1.01, H119 1.02, H120 1.02, Mo112 2.25", "H118": "N117 1.01", "H119": "N117 1.02"}, "bader_charges_e": {"Mo112": 2.3, "N117": -1.12, "H118": 0.42, "H119": 0.42, "sum over the atoms from the gas": 0.18}, "moments_muB": {"cell": 1.0, "Mo112": 0.8}, "gap_eV": {"r²SCAN+rVV10": 0.9, "HSE06-D3(BJ)": 2.11}, "dipole_e_Å": -0.22}, {"state": "the path's start", "is": "a minimum", "energy_eV": -1.26, "lengths_Å": {"H118–Cl115": 2.78, "Mo112–N117": 2.31, "N117–H118": 1.01, "Mo112–Cl115": 2.39}}, {"state": "the saddle", "is": "a saddle", "energy_eV": 0.03, "lengths_Å": {"H118–Cl115": 1.3, "Mo112–N117": 1.93, "N117–H118": 2.12, "Mo112–Cl115": 4.51}, "angles_deg": {"N117–H118–Cl115": 151, "Mo112–Cl115–H118": 18, "H118–N117–Mo112": 109, "Cl115–Mo112–N117": 41}, "imaginary_wavenumber_per_cm": 64, "stiff_vibrations_per_cm": [1513, 2689, 3489, 3607], "bonded_neighbours_Å": {"Mo112": "O98 1.81, N117 1.93, Cl116 2.28, Cl113 2.30, Cl114 2.35", "Cl115": "H118 1.30", "N117": "H120 1.01, H119 1.01, Mo112 1.93", "H118": "Cl115 1.30"}, "bader_charges_e": {"Mo112": 2.27, "Cl115": -0.34, "N117": -1.16, "H118": 0.34}, "moments_muB": {"cell": 1.0, "Mo112": 0.8}, "gap_eV": {"r²SCAN+rVV10": 1.21, "HSE06-D3(BJ)": 2.44}, "dipole_e_Å": 0.29}, {"state": "the path's end", "is": "a minimum", "energy_eV": -0.18, "lengths_Å": {"H118–Cl115": 1.32, "Mo112–N117": 1.89, "N117–H118": 3.59, "Mo112–Cl115": 4.33}, "stiff_vibrations_per_cm": [1510, 2369, 3505, 3629], "bonded_neighbours_Å": {"Mo112": "O98 1.84, N117 1.89, Cl116 2.28, Cl113 2.30, Cl114 2.38", "Cl115": "H118 1.32", "N117": "H120 1.01, H119 1.01, Mo112 1.89", "H118": "Cl115 1.32"}, "bader_charges_e": {"Mo112": 2.27, "Cl115": -0.44, "N117": -1.13, "H118": 0.42}, "moments_muB": {"cell": 1.0, "Mo112": 0.81}, "gap_eV": {"r²SCAN+rVV10": 1.12, "HSE06-D3(BJ)": 2.34}, "dipole_e_Å": 0.12}, {"state": "the surface after the step", "is": "a minimum", "lengths_Å": {"Mo112–N117": 1.89}, "stiff_vibrations_per_cm": [1509, 3507, 3632], "bonded_neighbours_Å": {"Mo112": "O98 1.82, N117 1.89, Cl116 2.29, Cl113 2.30, Cl114 2.37", "N117": "H119 1.01, H120 1.01, Mo112 1.89"}, "bader_charges_e": {"Mo112": 2.28, "N117": -1.14}, "moments_muB": {"cell": 1.0, "Mo112": 0.8}, "gap_eV": {"r²SCAN+rVV10": 1.17, "HSE06-D3(BJ)": 2.39}, "band_edges_from_the_vacuum_eV": {"r²SCAN+rVV10": {"highest_filled": -6.21, "lowest_empty": -5.05}, "HSE06-D3(BJ)": {"highest_filled": -7.1, "lowest_empty": -4.71}}, "dipole_e_Å": 0.26}, {"state": "the leaving gas", "is": "a molecule of HCl", "lengths_Å": {"H118–Cl115": 1.28}, "stiff_vibrations_per_cm": [2972], "bonded_neighbours_Å": {"Cl115": "H118 1.28", "H118": "Cl115 1.28"}, "bader_charges_e": {"Cl115": -0.29, "H118": 0.29}, "homo_lumo_gap_eV": {"r²SCAN+rVV10": 7.77, "HSE06-D3(BJ)": 8.29}}]}, "structures": {"about": "Positions in Å of the reacting groups and the atoms that hold them, with the vacuum along +z. The slab is periodic in its plane, so two bonded atoms may be printed a cell apart. The minima and saddles are r²SCAN+rVV10's.", "the path's start": "O98 1.23 11.12 13.82; Mo112 1.08 10.96 15.60; Cl113 -0.61 12.47 16.09; Cl114 2.80 9.42 15.91; Cl115 2.64 12.68 16.18; Cl116 -0.46 9.26 15.63; N117 0.97 10.67 17.89; H118 1.62 11.29 18.36; H119 0.04 10.87 18.22; H120 1.21 9.71 18.12", "the saddle": "O98 1.36 11.04 13.85; Mo112 0.91 10.41 15.48; Cl113 -0.72 11.95 16.00; Cl114 2.53 8.72 15.58; Cl115 3.53 14.03 16.11; Cl116 -0.66 8.76 15.70; N117 1.94 11.23 16.89; H118 3.10 12.81 16.07; H119 1.51 11.93 17.49; H120 2.72 10.74 17.30", "the path's end": "O98 1.32 10.92 13.92; Mo112 0.63 10.19 15.46; Cl113 -1.06 11.73 15.69; Cl114 2.36 8.57 15.61; Cl115 3.42 13.46 16.06; Cl116 -0.87 8.49 15.66; N117 1.36 10.87 17.07; H118 4.01 12.54 15.32; H119 0.98 11.69 17.53; H120 2.22 10.52 17.46"}, "run_times": ["search for the lowest product with the learned potential PET-MAD and D3(BJ), 2 runs (118 to 120 atoms): 513 to 815 s each on 16 vCPUs (AMD EPYC).", "first guesses at the step's saddles with the learned potential PET-MAD and D3(BJ), 2 runs (118 to 120 atoms): 390 to 398 s each on 16 vCPUs (AMD EPYC).", "relaxations with a learned potential, and not DFT, 3 runs (116 to 120 atoms): 22 to 39 s each on one shared H100.", "checks of the proposed structures with the learned potential PET-MAD and D3(BJ), 3 runs (118 to 120 atoms): 39 to 236 s each on 8 vCPUs (AMD EPYC, Intel Xeon).", "r²SCAN+rVV10 relaxation in our DFT code, with the learned potential PET-MAD choosing the steps, 17 runs (112 to 120 atoms): 25 to 306 s each on 16 vCPUs (AMD EPYC, Intel Xeon).", "r²SCAN+rVV10 single point in our DFT code, with a search for lower electronic states, 20 runs (112 to 120 atoms): 40 to 260 s each on 16 vCPUs (AMD EPYC, Intel Xeon).", "r²SCAN+rVV10 relaxation of a molecule in our DFT code, with the learned potential PET-MAD choosing the steps, 3 runs (2 to 6 atoms): 14 to 64 s each on 8 vCPUs (AMD EPYC).", "r²SCAN+rVV10 single point of a molecule in our DFT code, with a search for lower electronic states, 3 runs (2 to 6 atoms): 18 to 55 s each on 8 vCPUs (AMD EPYC).", "search for the step's paths with the learned potential PET-MAD and D3(BJ) (120 atoms): 3,644 s on 16 vCPUs (AMD EPYC).", "searches for saddles and their ends with a learned potential, and not DFT, 3 runs (120 atoms): 47 to 584 s each on one shared H100.", "turning groups about their bonds, with no energies: 3 s on 4 vCPUs (AMD EPYC).", "r²SCAN+rVV10 search for saddles and their ends in our DFT code, with the learned potential PET-MAD choosing the steps (120 atoms): 4,217 s on 16 vCPUs (AMD EPYC).", "rev-vdW-DF2 single point in our DFT code, with a search for lower electronic states, 2 runs (116 to 118 atoms): 88 to 112 s each on 16 vCPUs (AMD EPYC).", "RPBE single point in our DFT code, with a search for lower electronic states, 2 runs (116 to 118 atoms): 66 to 74 s each on 16 vCPUs (AMD EPYC).", "HSE06-D3(BJ) single point in our DFT code, with a search for lower electronic states, 2 runs (116 to 118 atoms): 15 to 20 s each on one H200.", "ωB97M-V single point in our DFT code, with a search for lower electronic states (118 atoms): 31 s on one H200.", "rev-vdW-DF2 single point of a molecule in our DFT code, with a search for lower electronic states, 2 runs (2 to 4 atoms): 10 to 16 s each on 8 vCPUs (AMD EPYC).", "RPBE single point of a molecule in our DFT code, with a search for lower electronic states, 2 runs (2 to 4 atoms): 6 to 8 s each on 8 vCPUs (AMD EPYC).", "HSE06-D3(BJ) single point of a molecule in our DFT code, with a search for lower electronic states, 2 runs (2 to 4 atoms): 11 to 18 s each on 8 vCPUs (AMD EPYC).", "rev-vdW-DF2 single points on 4 structures in our DFT code, with a search for lower electronic states (120 atoms): 338 s on 16 vCPUs (AMD EPYC).", "RPBE single points on 4 structures in our DFT code, with a search for lower electronic states (120 atoms): 237 s on 16 vCPUs (AMD EPYC).", "HSE06-D3(BJ) single points on 4 structures in our DFT code, with a search for lower electronic states (120 atoms): 56 s on one H200.", "r²SCAN+rVV10 force constants by finite differences in our DFT code, 5 runs (116 to 120 atoms): 734 to 1,254 s each on 16 vCPUs (AMD EPYC).", "r²SCAN+rVV10 force constants by finite differences in our DFT code, 2 runs (2 to 4 atoms): 33 to 44 s each on 8 vCPUs (AMD EPYC).", "single points of a molecule or a capped cluster in HSE06-D3(BJ), ωB97M-V, r²SCAN+rVV10, in a triple-zeta basis, in our DFT code, 7 runs (2 to 11 atoms): 3 to 106 s each on 8 vCPUs (AMD EPYC).", "CCSD(T) of a molecule or a capped cluster in a triple-zeta basis, with MP2 in a quadruple-zeta one, in our DFT code, 5 runs (7 to 11 atoms): 280 to 1,160 s each on 16 vCPUs (AMD EPYC, Intel Xeon).", "CCSD(T) of a molecule or a capped cluster in a triple-zeta basis, with MP2 in a quadruple-zeta one, in our DFT code, 2 runs (2 to 4 atoms): 4 to 6 s each on 8 vCPUs (AMD EPYC)."]}